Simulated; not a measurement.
{"material": "amorphous Ge₁₈Te₈₂", "nominal_atomic_percent": {"Ge": 18.0, "Te": 82.0}, "how_its_cells_were_made": "A learned potential (a NEP) cooled 6 melts of about 100 atoms (starting temperature 1200 K) at 0.7 K/ps, under 0.3 GPa, and another, PET-MAD, annealed them. VASP, in r²SCAN+rVV10 without spin, then relaxed each glass's atoms and volume at 0 K. The melts were cooled under a load, which was chosen to bring six trial glasses near their measured densities. So fast a quench leaves more disorder than a real glass has, and the composition may really crystallise or unmix.", "cell": "Number 6 of 6. One cell's values scatter about the glass's.", "atoms_in_the_cell": {"Ge": 18, "Te": 82}, "structure": {"method": "A learned potential's quench, last relaxed in r²SCAN+rVV10 by our DFT code.", "cubic_cell_side_angstrom": 15.311, "positions_angstrom": {"Ge": [[10.74, 7.02, 6.52], [12.66, 12.98, 12.33], [5.98, 14.78, 1.78], [3.15, 1.35, 6.58], [4.74, 13.56, 8.37], [5.16, 11.4, 5.42], [2.92, 1.24, 9.13], [9.46, 2.4, 6.44], [2.23, 8.3, 8.97], [8.16, 9.86, 5.78], [12.89, 13.14, 0.72], [10.4, 8.47, 11.27], [13.8, 14.0, 4.28], [14.89, 9.1, 6.09], [13.55, 6.87, 9.45], [1.14, 14.11, 1.56], [0.69, 1.84, 3.85], [12.95, 3.07, 8.04]], "Te": [[6.68, 12.07, 9.32], [10.96, 11.84, 2.13], [5.72, 5.75, 3.96], [3.59, 4.02, 7.14], [8.73, 8.69, 3.5], [3.22, 14.56, 3.06], [11.91, 8.09, 15.26], [3.13, 14.22, 10.29], [11.53, 14.73, 13.98], [4.31, 11.44, 2.92], [5.72, 8.98, 6.24], [8.43, 9.12, 14.89], [12.26, 0.75, 9.05], [12.95, 10.98, 14.12], [7.55, 12.44, 5.9], [14.37, 11.42, 7.29], [8.43, 11.95, 0.52], [12.3, 0.22, 2.71], [4.74, 7.73, 9.49], [6.28, 4.97, 12.72], [9.83, 14.26, 3.54], [0.79, 2.39, 10.2], [5.69, 0.27, 6.99], [11.86, 5.16, 0.77], [0.18, 7.92, 12.76], [8.32, 1.64, 4.21], [15.22, 0.26, 5.8], [15.17, 5.12, 0.6], [2.65, 5.66, 0.44], [5.69, 8.66, 15.16], [1.78, 8.28, 2.8], [3.2, 4.1, 13.55], [5.47, 12.68, 0.1], [13.54, 6.9, 6.81], [8.66, 5.2, 11.2], [8.01, 5.82, 5.66], [15.03, 1.05, 1.5], [1.91, 10.35, 0.85], [10.1, 9.56, 7.51], [7.72, 3.93, 7.68], [8.32, 4.82, 0.97], [3.25, 2.08, 3.33], [8.67, 1.84, 12.11], [5.32, 8.79, 2.54], [3.14, 12.36, 6.7], [1.63, 10.66, 9.86], [5.61, 14.14, 12.96], [8.79, 7.49, 9.42], [14.69, 14.13, 11.16], [0.24, 3.43, 7.67], [2.77, 4.94, 4.56], [10.15, 3.4, 2.56], [14.64, 4.84, 13.22], [5.49, 11.58, 11.75], [15.25, 4.29, 4.34], [13.26, 2.4, 12.84], [1.6, 13.18, 14.51], [8.6, 14.53, 13.13], [8.72, 14.97, 0.89], [2.16, 9.88, 12.44], [12.64, 9.25, 10.12], [3.06, 1.47, 14.34], [0.8, 6.42, 10.13], [2.05, 8.3, 6.37], [4.72, 7.23, 12.21], [11.71, 3.54, 5.78], [15.25, 0.22, 13.47], [12.31, 12.51, 5.85], [11.54, 2.4, 15.11], [15.1, 12.25, 2.82], [11.03, 12.27, 10.42], [14.68, 8.8, 0.13], [5.76, 1.34, 15.15], [11.24, 7.72, 3.96], [14.44, 8.65, 3.53], [4.71, 2.8, 10.27], [12.21, 4.69, 10.01], [9.87, 0.18, 7.74], [5.99, 3.76, 1.94], [7.1, 1.33, 9.79], [10.56, 6.52, 13.01], [9.5, 10.71, 12.28]]}}, "density": {"method": "The volume that VASP's r²SCAN+rVV10 gave after the learned potential's quench.", "known_error": "It was about 4% under the measured density in 32 chalcogenide glasses and films.", "g_per_cm3": 5.45}, "thermal_conductivity": {"method": "Calculated by the harmonic theory of Allen and Feldman, in r²SCAN+rVV10 without spin, by our plane-wave PAW DFT code. That relaxed the cell's atoms again at its volume, to 0.003 eV/Å, and found its force constants by perturbation theory, at 300 eV and Γ. They were interpolated to 4×4×4 wavevectors. The long-ranged forces of the Born charges are left out in this cell, and the levels there are smeared by 0.05 eV. A mode's diffusivity sums its couplings to the others by the heat flux, and we gave that sum's delta function a Gaussian's standard deviation of 0.26 meV, which is four spacings of the lower half of the modes. The modes have Bose–Einstein statistics, and the structure is frozen at every temperature. Anharmonicity, the long free paths of sound waves, any electrons' heat and a film's interfaces are left out.", "known_error": "It usually reads low, and it failed its check on changes. For about 35 chalcogenide glasses and films at room temperature, it gave a median of about 0.75 of the measured value, and 0.6 to 1.15 for eight in ten. Most bulk selenides read about 0.7, as did Ge₂Sb₂Te₅, the best-measured film, while one laboratory's films and two Te-rich glasses mostly read high. It followed the changes among bulk Ge–Ga–Se glasses, but among like tellurides it did worse than assuming none. Other temperatures are unchecked, and many such glasses soften or crystallise below 600 K.", "cautions": ["Some of these results are doubtful; see the notes after them."], "at_300_k_w_per_m_k": 0.125, "along_x_y_and_z_at_300_k_w_per_m_k": [0.129, 0.124, 0.123], "by_temperature_w_per_m_k": {"100 K": 0.119, "150 K": 0.123, "200 K": 0.124, "250 K": 0.125, "300 K": 0.125, "400 K": 0.126, "500 K": 0.126, "600 K": 0.126}, "notes_on_the_results": {"cautions": ["In this cell, some interpolated modes away from Γ are imaginary, and are left out.", "Its response to a field was very uneven, or off by over 10% by the program's estimate, so it was run again without the field."]}}, "run_times": ["r²SCAN+rVV10 relaxation, perturbation theory with a field and Allen–Feldman sums in our DFT code (100 atoms): 3,456 s on 16 vCPUs (AMD EPYC).", "r²SCAN+rVV10 relaxation, perturbation theory and Allen–Feldman sums in our DFT code (100 atoms): 2,496 s on 16 vCPUs (AMD EPYC)."]}